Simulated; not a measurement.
{"formula": "SmRuSi", "space_group": "P4/nmm", "property": "plasma frequency and Fermi velocity", "method": {"name": "r²SCAN", "program": "Our DFT code and BoltzTraP2 26.3.1", "known_error": "In our tests on 28 metals, its plasma frequencies missed the measured ones by 13% in the median and were mostly too high, most of all in the magnets Fe and FeSn, at 1.7 and 2.6 times the measured."}, "notes": ["BoltzTraP2 interpolated the bands from 405 irreducible k-points. The sums over the Fermi surface are at 300 K, without spin–orbit coupling. The plasma frequency is Drude's, unscreened. All electrons are taken to have one mean free path λ, which isn't calculated. Correlations that make electrons heavier are left out.", "The remaining notes are on the crystal's structure and ground state.", "Sm is calculated as trivalent, with its 4f electrons held in the core, so their moment and levels are left out. Its PAW file is pslibrary's, regenerated with an added f projector that was set by agreement with VASP."], "caution": "The crystal's structure or ground state is in some doubt; see the notes after the results.", "structure": {"origin_choice": 2, "cell": {"a": 4.217, "c": 6.736}, "sites": [["Sm", "2c", 0.25, 0.25, 0.3189], ["Ru", "2a", 0.75, 0.25, 0], ["Si", "2c", 0.25, 0.25, 0.8216]], "relaxed_in": "r²SCAN", "starting_structure": "a measured one from the Crystallography Open Database"}, "values": {"plasma_frequency_eV": 3.33, "rms_fermi_velocity_1e5_m_per_s": 3.36, "resistivity_times_mean_free_path_1e-16_ohm_m2": 16.0, "lowest_plasma_frequency_eV": 3.17, "highest_plasma_frequency_eV": 3.64, "resistivity_times_mean_free_path_along_best_axis_1e-16_ohm_m2": 14.8, "resistivity_times_mean_free_path_along_worst_axis_1e-16_ohm_m2": 16.7}, "ground_state": {"method": "r²SCAN", "program": "our DFT code", "energy_above_hull_meV_per_atom": 0, "magnetic_order_without_4f_moments": "none"}, "notes_on_the_results": {"notes": ["The plasma frequency is 3.17 eV in the ab plane and 3.64 along c, with a root mean square of 3.33. On their own k-mesh, these sums have 0.75 states per eV and atom at the Fermi level.", "The resistivity times λ is 16.7 × 10⁻¹⁶ Ω m² in the ab plane and 14.8 along c, with a harmonic mean of 16.0.", "The remaining notes are on the crystal's structure and ground state.", "Learned potentials relaxed some other structures of this formula and put them higher, and DFT didn't calculate them, so one may still be lower."]}, "run_times": {"this_property": ["Our DFT code, r²SCAN single point with band energies, 2 runs (6 atoms, 384 k-points): 9 s (bands at 75 k-points) and 12 s (bands at 168 k-points) on 4 vCPUs (AMD EPYC).", "Our DFT code, r²SCAN single point with band energies, 3 runs (6 atoms, 384 k-points): from 7 s (bands at 320 k-points) to 9 s (bands at 405 k-points) on 16 vCPUs (AMD EPYC), summing to 24 s.", "BoltzTraP2, band interpolation and Boltzmann transport, 3 runs (6 atoms, 8 bands): from 4 s (75 irreducible k-points) to 4 s (405 irreducible k-points) on 4 vCPUs (AMD EPYC), summing to 12 s.", "Together these used 8.6 vCPU-minutes."]}}